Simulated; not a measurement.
{"formula": "Na5AmNbP4", "space_group": "Cc", "property": "orbital make-up of the electronic states", "method": {"name": "r²SCAN, with Löwdin's projections of the states", "program": "our DFT code", "known_error": "In our tests on 61 crystals, our DFT code and VASP agreed within 0.05 eV on a centre and 1 point on a share nine times in ten, but another choice of orbitals often changes a share by 10 to 60% of itself, and typically moves a centre by 0.1 eV, or by 0.3 for an early metal's d and 0.7 for a metal's p."}, "notes": ["Our DFT code projects the states on free atoms' orbitals, made orthogonal by Löwdin's method, and our own script averages over energy, so counts and shares are approximate.", "A shell's centre is the mean energy of the middle 80% of its filled states, over all its element's atoms, and its marks are the means around their 10% and 90% points. Its count includes its share of the bonds, so a formally empty shell has one too.", "In reality the 5f states of Am are much changed by spin–orbit coupling and by correlation, which are left out, so their figures are only a rough guide.", "The shares of the highest filled and the lowest empty state are means over any states that are degenerate with them. Those within 0.3 eV can differ, since a flatter band nearby can outweigh that state.", "The rest of the states lies in shells that aren't named, such as most elements' outer s, or in no orbital, as between the atoms. Most metals' empty p shells aren't projected on, so their neighbours' counts and shares take in part of that weight.", "The d shell of Am is wide enough to take in part of the neighbours' states, so its weight in the filled states can be too high.", "The remaining notes are on the crystal's structure and ground state.", "Nearly all the compounds of Am from which the hull is built are copies of like elements' compounds, so a missing competing phase is likelier than usual.", "A partly filled 5f shell has several states in r²SCAN, and a calculation can end in one that is up to 0.1 eV per atom above the lowest, with another gap and another ranking of the magnetic orders. In our tests against measurement, r²SCAN bound trivalent americium too weakly, by about 0.8 eV for each Am atom, and tetravalent by 0.4. So it can make americium divalent where it really isn't.", "The ground state's moments on americium are the spins alone, without the orbital moments that spin–orbit coupling brings. In trivalent americium, the usual kind, the orbital moment cancels the spin, so americium may really have no moment.", "With spin–orbit coupling a gap in r²SCAN is usually too narrow, so it needn't be nearer the real one than the gap without.", "r²SCAN can choose the wrong magnetic order, or give one to a crystal that really has none."], "caution": "The crystal's structure or ground state is in some doubt; see the notes after the results.", "structure": {"cell": {"a": 9.231, "b": 16.073, "c": 7.222, "beta": 91.62}, "sites": [["Na", "4a", 0, 0.0339, 0], ["Na", "4a", 0.0106, 0.361, 0.3354], ["Na", "4a", 0.2266, 0.4307, 0.803], ["Na", "4a", 0.2893, 0.0699, 0.3503], ["Na", "4a", 0.3013, 0.2658, 0.5001], ["Am", "4a", 0.2088, 0.2359, 0.0094], ["Nb", "4a", 0.0064, 0.1651, 0.6097], ["P", "4a", 0.0013, 0.3065, 0.723], ["P", "4a", 0.0108, 0.1717, 0.2781], ["P", "4a", 0.2173, 0.0985, 0.7364], ["P", "4a", 0.287, 0.402, 0.1973]], "relaxed_in": "r²SCAN", "starting_structure": "a guess, made by putting other elements into another crystal's structure, with its cell estimated from like compounds, by learned potentials and a fit to DFT's volumes"}, "values": {"filled_shells": {"Am 6d": {"electrons_per_atom": 1.9, "centre_eV": null, "lower_mark_eV": null, "upper_mark_eV": -1.3}, "Am 5f": {"electrons_per_atom": 6.8, "centre_eV": -0.31, "lower_mark_eV": -0.8, "upper_mark_eV": -0.2}, "Nb 4d": {"electrons_per_atom": 4.1, "centre_eV": null, "lower_mark_eV": null, "upper_mark_eV": -2.0}, "P 3p": {"electrons_per_atom": 4.2, "centre_eV": -2.44, "lower_mark_eV": -3.6, "upper_mark_eV": -1.4}}, "shares_within_0.3_eV_of_the_valence_band_top_percent": {"Am 5f": 88, "P 3p": 7, "Nb 4d": 2, "Am 6d": 1, "the rest": 2}, "shares_within_0.3_eV_of_the_conduction_band_bottom_percent": {"Am 6d": 38, "Nb 4d": 22, "Am 5f": 17, "P 3p": 14, "the rest": 9}, "shares_of_the_highest_filled_state_percent": {"Am 5f": 75, "P 3p": 21, "Am 6d": 1, "the rest": 2}, "shares_of_the_lowest_empty_state_percent": {"Am 6d": 39, "Am 5f": 22, "Nb 4d": 19, "P 3p": 10, "the rest": 9}, "other_spins_edge_below_the_valence_band_top_eV": 1.13, "other_spins_edge_above_the_conduction_band_bottom_eV": 0.39, "top_and_bottom_have_opposite_spins": false}, "ground_state": {"method": "r²SCAN", "program": "our DFT code", "energy_above_hull_meV_per_atom": 22, "magnetic_order": "ferromagnetic", "kind_of_order_is_decided_in_this_method": false}, "notes_on_the_results": {"notes": ["Part of Am 6d lies far down, among the s bands, which pull its lower mark down to −9.9 eV, and can pull its centre too, which comes out at −3.86 eV, so neither is given as a value.", "Part of Nb 4d lies far down, among the s bands, which pull its lower mark down to −6.9 eV, and can pull its centre too, which comes out at −3.08 eV, so neither is given as a value.", "Energies are from the valence-band top, and states are counted down to −12 eV, or −17 for Am 6d, Nb 4d and P 3p. A shell may have gaps between its marks, so its centre is a mean and needn't be a level. Weight in a distant band can pull a mark far out, and the centre too.", "The remaining notes are on the crystal's structure and ground state.", "The magnetic order is undecided, since the lowest states are too close to rank with confidence.", "The gap depends on the order: in r²SCAN and on the same k-points, another state, with opposed spins and no net moment, has a gap that is 0.07 eV wider.", "In r²SCAN, a gap as narrow as this crystal's is often half the real one, or less."]}, "run_times": {"this_property": ["Our DFT code, r²SCAN single point with density of states (22 atoms, 4×4×4 k-mesh, 392-point k-mesh for the density of states, spin-polarised): 8.9 min on 16 vCPUs (Intel Xeon)."]}}